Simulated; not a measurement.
{"material": "amorphous Si₃N₄", "defect": "Au in place of Si", "method": "These results are calculated by density functional theory, in the hybrid HSE06 unless a key names another functional. The film is modelled by 6 periodic cells, with no surface, which were chosen from 32 for a low energy, a wide gap and few dangling bonds. First learned NEP potentials quenched them from the melt at about 20 K/ps and a chosen density, with springs against gas molecules, and the learned PET-MAD-S 1.6 annealed those. r²SCAN then aged each by keeping whichever of over 100 local disturbances lowered it, and r²SCAN+rVV10 relaxed it to zero stress. Plain r²SCAN then relaxed its atoms once more. Each site is a random Si atom of a cell. The film only relaxes about the defect, and isn't melted or annealed with it, so an impurity that was there during growth may be bonded otherwise. Our plane-wave PAW DFT code relaxed each charge at fixed volume and spin, first in r²SCAN (500 eV) from distorted starts and from the neighbouring charges' structures, and then in HSE06 (450 eV) from the best of those, at Γ. Spin–orbit coupling and zero-point motion are left out. Charged cells have Kumagai and Oba's correction, and vertical levels that of Gake et al., both in our own code, with the film's dielectric constants from perturbation theory in r²SCAN, at Γ in one to three of its cells.", "known_error": "In our tests, mostly on vacancies, H and main-group guests in oxides and nitrides, a site's thermodynamic level in HSE06 moved by 0.05 eV in VASP at the same structures (root mean square), by 0.2 in a cell four times as large, and by 0.2 with 60% more starts, which moved a mean of six sites by 0.1. Most hardly moved, and a few by 1 eV or more. Those starts moved HSE06's vertical levels by 0.4 eV, and formation energies in both HSE06 and r²SCAN by 0.2, apart from two sites in Si₃N₄. Where we compared them, HSE06's gaps of such cells lay from about 1.5 eV under measured ones (SiO₂ and AlN) to about 1 over (Nb₂O₅), so whether a level near an edge is in a real film's gap isn't settled.", "check_against_measurements": "We found no measured level of an identified defect in an amorphous nitride. In HSE06, eleven vertical levels in amorphous oxides were 0.9 eV from measured absorption, photoemission and detrapping energies (root mean square), which misses our bar of 0.6, though an absorption also has the attraction that these leave out. The error in a change was 1.2 eV, against 2.1 for predicting none. HSE06's thermodynamic levels in two silicate glasses failed against redox potentials in melts: under 80% of pairs were in order, and changes were worse than predicting none. A melt compensates each charge and these cells don't, and the errors follow the defect's charge, by about 1 eV for each unit.", "warnings": [], "definitions": "A level is the Fermi level at which two relaxed charges are equal in energy, whatever barrier lies between them. A vertical level keeps the atoms of its first charge, and has no attraction between electron and hole. Each method's edges are its own highest filled and lowest empty levels of the same cell with nothing added. They can be tail states, and they and the film's own traps can lie on the miscoordinated atoms that a fast quench leaves. U is the level at which a charge gains an electron less that at which it loses one. It is given only at sites where every carrier is on or beside the defect, and the spin on the Au changes in both steps with no bond between anions made or broken, so its mean needn't be the difference of the mean levels. A carrier counts as spread if under about half of it lies in a sphere of 15 atoms' volume. So small a cell can't hold a shallow, hydrogen-like state. A state with no unpaired electron is spin-restricted. Each method has its own state of each charge, which is the lowest that it found, except that one with a spread carrier has to be 0.7 eV lower to count, and one with a carrier trapped elsewhere 0.5 eV. Charges that weren't tried can be lower, as the film itself can trap further carriers. A bond is any contact within 0.45 Å of the covalent radii's sum that no third atom bridges at over 80°. Formation energies have the Fermi level at the method's own valence edge, and exchange atoms with fcc Au and Si. They leave out what the glass itself gained, where undoing the defect shows a gain. If the Au held all the change, its formal valence would be the charge plus 4. An atom's spin or share is that in its Voronoi cell.", "charges_tried": ["0", "−1", "−2", "−3"], "site": "5 of 6", "place_angstrom": [5.34, 4.91, 4.3], "bonds_of_the_Si_that_was_there_in_r2scan": "N at 1.69, N at 1.75, N at 1.76, N at 1.79 Å", "the_host_cells_atoms_by_number_of_bonds_in_r2scan": {"N": {"3": 62, "4": 2}, "Si": {"4": 46, "5": 2}}, "structure_before_relaxing_made_from_the_r2scan_host": {"lattice_angstrom": [[10.525, -0.231, 0.111], [-0.231, 10.888, -0.115], [0.111, -0.115, 10.634]], "positions_angstrom": {"N1": [6.14, 2.13, 5.63], "N2": [4.15, 8.65, 9.41], "N3": [0.0, 9.87, 6.11], "N4": [9.1, 1.1, 1.69], "N5": [2.66, 4.14, 2.03], "N6": [0.7, 3.73, 5.88], "N7": [0.6, 5.98, 2.21], "N8": [2.1, 9.37, 7.78], "N9": [10.3, 8.04, 4.06], "N10": [5.44, 8.87, 4.57], "N11": [0.12, 5.37, 7.87], "N12": [2.52, 6.54, 8.42], "N13": [10.25, 6.74, 10.46], "N14": [2.95, 8.1, 3.12], "N15": [2.86, 10.4, 5.28], "N16": [4.92, 2.4, 8.09], "N17": [0.61, 7.28, 6.35], "N18": [9.26, -0.08, 9.71], "N19": [9.66, 2.34, 9.97], "N20": [4.09, 3.38, 10.2], "N21": [3.01, 10.22, 1.38], "N22": [3.93, 6.18, 0.25], "N23": [1.98, 7.76, 0.43], "N24": [7.97, 9.68, 3.12], "N25": [8.22, 8.2, 5.68], "N26": [0.35, 0.19, 3.72], "N27": [6.12, 10.61, 1.55], "N28": [1.26, 1.12, 6.49], "N29": [5.15, 4.62, 6.05], "N30": [10.47, 2.83, 3.38], "N31": [7.03, 5.16, 3.85], "N32": [1.1, 1.26, 0.99], "N33": [8.49, 5.02, 9.68], "N34": [3.44, 2.35, 5.84], "N35": [2.41, 1.85, 3.49], "N36": [1.78, 5.57, 4.56], "N37": [8.13, 8.81, 0.47], "N38": [6.83, 9.54, 8.66], "N39": [6.42, 5.4, 0.99], "N40": [5.69, 7.95, 1.97], "N41": [5.95, 7.3, 7.39], "N42": [8.55, 3.98, 1.61], "N43": [3.24, 7.78, 5.89], "N44": [8.38, 3.35, 5.62], "N45": [6.32, 7.19, 10.03], "N46": [8.67, 6.76, 2.26], "N47": [4.72, 10.14, 7.23], "N48": [7.15, 2.58, 10.06], "N49": [4.84, 0.74, 3.73], "N50": [4.03, 1.66, 1.36], "N51": [7.44, 1.88, 3.26], "N52": [3.21, 0.65, 9.47], "N53": [7.64, 5.71, 6.67], "N54": [7.04, 10.66, 5.75], "N55": [5.97, 4.81, 8.76], "N56": [2.23, 3.36, 8.13], "N57": [9.67, 5.49, 4.77], "N58": [7.55, 1.21, 7.78], "N59": [4.93, 3.42, 3.47], "N60": [4.44, 6.27, 3.86], "N61": [1.66, 4.91, 10.36], "N62": [8.75, 7.65, 8.43], "N63": [0.15, 9.09, 1.59], "N64": [9.34, 1.27, 5.51], "Si65": [6.0, 5.54, 7.22], "Si66": [1.6, 10.38, 6.49], "Si67": [8.34, 9.19, 9.41], "Si68": [9.95, 9.41, 3.14], "Si69": [3.11, 4.68, 0.42], "Si70": [2.07, 8.8, 1.75], "Si71": [3.39, 1.04, 4.69], "Si72": [2.76, 0.76, 0.57], "Si73": [5.68, 3.25, 9.38], "Si74": [6.94, 5.61, 9.91], "Si75": [6.44, 10.62, 7.35], "Si76": [1.4, 4.75, 3.05], "Si77": [4.68, 0.23, 2.08], "Si78": [8.56, 3.54, 10.53], "Si79": [7.62, 5.35, 2.2], "Si80": [7.73, 0.42, 2.46], "Si81": [8.31, 1.43, 9.26], "Si82": [0.03, 0.45, 5.46], "Si83": [3.52, 10.02, 8.53], "Si84": [10.05, 1.04, 0.24], "Si85": [0.92, 6.4, 0.55], "Si86": [4.72, 7.88, 3.34], "Si87": [3.43, 2.38, 8.95], "Si88": [5.4, 6.75, 0.8], "Si89": [5.9, 2.08, 3.99], "Si90": [7.67, 7.37, 7.05], "Si91": [4.92, 2.91, 6.47], "Si92": [7.75, 1.63, 6.09], "Si93": [7.14, 9.31, 4.81], "Si94": [3.21, 7.25, 9.87], "Si95": [9.61, 6.15, 8.97], "Si96": [9.91, 2.84, 5.18], "Si97": [3.59, 2.8, 2.58], "Si98": [9.41, 7.81, 1.01], "Si99": [4.15, 9.3, 5.74], "Si100": [8.1, 4.95, 5.23], "Si101": [0.47, 5.53, 5.91], "Si102": [8.87, 2.61, 2.54], "Si103": [2.08, 7.7, 7.17], "Si104": [0.91, 1.52, 2.78], "Si105": [9.96, 6.51, 3.39], "Si106": [2.89, 6.87, 4.43], "Si107": [6.92, 9.07, 1.65], "Si108": [1.61, 4.97, 8.63], "Si109": [10.02, 8.13, 5.72], "Si110": [5.72, 8.21, 8.82], "Si111": [1.89, 2.71, 6.55], "Au112": [5.34, 4.91, 4.3]}}, "gap_in_hse06_ev": 4.1, "gap_in_r2scan_ev": 3.12, "levels": [{"charges": "0/−1", "above_valence_edge_in_hse06_ev": 0.52, "below_conduction_edge_in_hse06_ev": 3.59, "above_valence_edge_in_r2scan_ev": -0.1}, {"charges": "−1/−2", "above_valence_edge_in_hse06_ev": 1.48, "below_conduction_edge_in_hse06_ev": 2.63, "above_valence_edge_in_r2scan_ev": 0.98}, {"charges": "−2/−3", "above_valence_edge_in_hse06_ev": 2.59, "below_conduction_edge_in_hse06_ev": 1.52, "above_valence_edge_in_r2scan_ev": 2.0}], "vertical_levels": [{"from_charge": "0", "to_charge": "−1", "above_valence_edge_in_hse06_ev": 1.11, "below_conduction_edge_in_hse06_ev": 3.0}, {"from_charge": "−1", "to_charge": "−2", "above_valence_edge_in_hse06_ev": 2.1, "below_conduction_edge_in_hse06_ev": 2.0}, {"from_charge": "−2", "to_charge": "−1", "above_valence_edge_in_hse06_ev": 0.82, "below_conduction_edge_in_hse06_ev": 3.28}, {"from_charge": "−2", "to_charge": "−3", "above_valence_edge_in_hse06_ev": 3.24, "below_conduction_edge_in_hse06_ev": 0.87}, {"from_charge": "−3", "to_charge": "−2", "above_valence_edge_in_hse06_ev": 1.96, "below_conduction_edge_in_hse06_ev": 2.15}], "u_by_charge_in_hse06_ev": {"−1": 0.96, "−2": 1.11}, "gained_by_the_glass_itself_in_hse06_ev": 0.42, "gained_by_the_glass_itself_in_r2scan_ev": 0.36, "states_in_hse06": [{"charge": "0", "unpaired_electrons": 1, "carriers": "on or beside the defect", "lowest_of_the_charges_tried_at_fermi_levels": "below 0.52 eV", "formation_energy_in_r2scan_ev": 8.2, "bonds_of_the_added_Au": "N at 1.96, N at 2.03, N at 2.10, N at 2.51 Å", "atoms_with_most_spin": [{"atom": "N31", "spin": 0.74, "from_the_added_atom_angstrom": 2.5, "bonds": "Si at 1.73, Si at 1.75, Au at 2.51 Å"}], "other_minima": [{"uncorrected_energy_over_this_in_hse06_ev": -0.14, "unpaired_electrons": 1, "carriers": "some trapped elsewhere in the film"}, {"uncorrected_energy_over_this_in_hse06_ev": -0.14, "unpaired_electrons": 3, "carriers": "some trapped elsewhere in the film"}], "unpaired_electrons_tried_in_either_method": [1, 3], "starts": {"HSE06": 6, "r²SCAN": 26}, "largest_force_ev_per_angstrom": 0.017, "relaxed_positions_of_atoms_that_moved_over_0.15_angstrom": {"N4": [8.98, 0.91, 1.57], "N7": [0.91, 6.13, 2.23], "N9": [10.51, 7.98, 4.14], "N14": [2.71, 8.38, 3.26], "N17": [0.8, 7.35, 6.25], "N24": [8.14, 9.64, 3.3], "N27": [6.03, 10.38, 1.39], "N29": [5.11, 4.5, 6.4], "N30": [10.22, 2.53, 3.35], "N31": [7.2, 5.4, 3.87], "N33": [8.42, 5.13, 9.87], "N36": [1.88, 5.89, 4.61], "N39": [6.4, 5.45, 1.17], "N40": [5.41, 7.91, 1.96], "N42": [8.44, 3.82, 1.66], "N43": [3.24, 7.93, 5.91], "N44": [8.32, 3.31, 5.42], "N45": [6.35, 7.43, 10.16], "N46": [8.85, 6.66, 2.26], "N51": [7.34, 1.54, 3.2], "N55": [5.95, 4.89, 8.97], "N59": [4.98, 3.3, 3.39], "N60": [4.06, 6.18, 3.02], "Si65": [6.08, 5.47, 7.38], "Si74": [6.83, 5.77, 10.15], "Si76": [2.34, 5.51, 3.0], "Si80": [7.71, 0.05, 2.36], "Si86": [4.44, 7.98, 3.36], "Si88": [4.99, 6.32, 1.51], "Si102": [8.72, 2.35, 2.52], "Si103": [2.2, 7.75, 7.29], "Si105": [10.14, 6.41, 3.39], "Si106": [1.97, 7.65, 4.71], "Si107": [6.44, 8.72, 0.87], "Au112": [4.81, 5.05, 4.54]}}, {"charge": "−1", "unpaired_electrons": 2, "carriers": "on or beside the defect", "lowest_of_the_charges_tried_at_fermi_levels": "above 0.52 eV and below 1.48 eV", "formation_energy_in_r2scan_ev": 8.11, "correction_included_in_hse06_ev": -0.03, "bonds_of_the_added_Au": "N at 2.02, N at 2.12, N at 2.19, N at 2.21 Å", "atoms_with_most_spin": [{"atom": "Au112", "spin": 0.68}, {"atom": "N31", "spin": 0.43, "from_the_added_atom_angstrom": 2.2, "bonds": "Si at 1.71, Si at 1.72, Au at 2.21 Å"}, {"atom": "N59", "spin": 0.36, "from_the_added_atom_angstrom": 2.2, "bonds": "Si at 1.70, Si at 1.70, Au at 2.19 Å"}, {"atom": "N29", "spin": 0.2, "from_the_added_atom_angstrom": 2.0, "bonds": "Si at 1.67, Si at 1.71, Au at 2.02 Å"}], "other_minima": [{"uncorrected_energy_over_this_in_hse06_ev": 0.14, "unpaired_electrons": 0}], "unpaired_electrons_tried_in_either_method": [0, 2], "starts": {"HSE06": 2, "r²SCAN": 23}, "largest_force_ev_per_angstrom": 0.023, "relaxed_positions_of_atoms_that_moved_over_0.15_angstrom": {"N4": [8.99, 0.9, 1.58], "N7": [0.92, 6.13, 2.24], "N9": [10.51, 7.97, 4.15], "N14": [2.69, 8.41, 3.28], "N17": [0.78, 7.34, 6.27], "N24": [8.14, 9.63, 3.31], "N27": [6.04, 10.39, 1.38], "N29": [5.12, 4.53, 6.42], "N30": [10.22, 2.53, 3.36], "N31": [7.15, 5.38, 3.9], "N33": [8.42, 5.14, 9.89], "N36": [1.86, 5.9, 4.61], "N39": [6.38, 5.47, 1.19], "N40": [5.4, 7.94, 1.96], "N42": [8.42, 3.82, 1.69], "N43": [3.2, 7.96, 5.91], "N44": [8.34, 3.31, 5.48], "N45": [6.35, 7.44, 10.17], "N46": [8.85, 6.65, 2.26], "N49": [4.78, 0.59, 3.67], "N51": [7.37, 1.51, 3.22], "N55": [5.96, 4.91, 8.99], "N59": [5.02, 3.22, 3.3], "N60": [4.04, 6.23, 3.01], "Si65": [6.07, 5.49, 7.4], "Si74": [6.83, 5.78, 10.18], "Si76": [2.37, 5.52, 3.01], "Si80": [7.72, 0.04, 2.36], "Si86": [4.42, 7.98, 3.36], "Si88": [4.97, 6.34, 1.52], "Si89": [5.89, 1.91, 3.95], "Si102": [8.72, 2.35, 2.53], "Si103": [2.18, 7.75, 7.29], "Si105": [10.13, 6.39, 3.39], "Si106": [1.95, 7.66, 4.71], "Si107": [6.44, 8.73, 0.88], "Au112": [5.03, 5.07, 4.47]}}, {"charge": "−2", "unpaired_electrons": 1, "carriers": "on or beside the defect", "lowest_of_the_charges_tried_at_fermi_levels": "above 1.48 eV and below 2.59 eV", "formation_energy_in_r2scan_ev": 9.08, "correction_included_in_hse06_ev": 0.36, "bonds_of_the_added_Au": "N at 2.01, N at 2.08, N at 2.22, N at 2.46 Å", "atoms_with_most_spin": [{"atom": "Au112", "spin": 0.47}, {"atom": "N59", "spin": 0.21, "from_the_added_atom_angstrom": 2.2, "bonds": "Si at 1.67, Si at 1.68, Au at 2.22 Å"}, {"atom": "N29", "spin": 0.11, "from_the_added_atom_angstrom": 2.0, "bonds": "Si at 1.66, Si at 1.69, Au at 2.01 Å"}], "unpaired_electrons_tried_in_either_method": [1], "starts": {"HSE06": 1, "r²SCAN": 21}, "largest_force_ev_per_angstrom": 0.026, "relaxed_positions_of_atoms_that_moved_over_0.15_angstrom": {"N4": [8.98, 0.91, 1.59], "N7": [0.92, 6.13, 2.24], "N9": [10.51, 7.97, 4.16], "N14": [2.69, 8.42, 3.29], "N17": [0.78, 7.35, 6.28], "N24": [8.13, 9.64, 3.31], "N27": [6.04, 10.38, 1.39], "N29": [5.05, 4.54, 6.47], "N30": [10.22, 2.53, 3.38], "N31": [7.18, 5.28, 3.89], "N33": [8.43, 5.14, 9.88], "N36": [1.85, 5.91, 4.62], "N39": [6.41, 5.46, 1.19], "N40": [5.41, 7.92, 1.97], "N42": [8.45, 3.83, 1.67], "N43": [3.2, 7.96, 5.92], "N45": [6.36, 7.44, 10.18], "N46": [8.87, 6.66, 2.25], "N49": [4.79, 0.58, 3.7], "N51": [7.35, 1.54, 3.21], "N55": [5.97, 4.91, 9.0], "N59": [4.95, 3.24, 3.36], "N60": [4.02, 6.23, 3.0], "Si65": [6.05, 5.48, 7.39], "Si74": [6.84, 5.78, 10.18], "Si76": [2.36, 5.51, 3.02], "Si79": [7.7, 5.3, 2.33], "Si80": [7.71, 0.06, 2.38], "Si86": [4.42, 7.97, 3.37], "Si88": [4.99, 6.32, 1.53], "Si102": [8.72, 2.37, 2.53], "Si103": [2.18, 7.75, 7.3], "Si105": [10.12, 6.39, 3.4], "Si106": [1.94, 7.66, 4.72], "Si107": [6.45, 8.72, 0.89], "Au112": [4.82, 5.11, 4.56]}}, {"charge": "−3", "unpaired_electrons": 0, "carriers": "on or beside the defect", "lowest_of_the_charges_tried_at_fermi_levels": "above 2.59 eV", "formation_energy_in_r2scan_ev": 11.09, "correction_included_in_hse06_ev": 1.17, "bonds_of_the_added_Au": "N at 2.04, N at 2.07, N at 2.46, N at 2.51 Å", "unpaired_electrons_tried_in_either_method": [0, 2], "starts": {"HSE06": 1, "r²SCAN": 20}, "largest_force_ev_per_angstrom": 0.021, "relaxed_positions_of_atoms_that_moved_over_0.15_angstrom": {"N4": [8.98, 0.91, 1.57], "N7": [0.91, 6.11, 2.24], "N9": [10.5, 7.97, 4.15], "N14": [2.69, 8.43, 3.31], "N17": [0.77, 7.35, 6.28], "N24": [8.13, 9.64, 3.31], "N27": [6.04, 10.37, 1.39], "N29": [4.99, 4.59, 6.49], "N30": [10.22, 2.53, 3.37], "N31": [7.21, 5.26, 3.87], "N33": [8.44, 5.15, 9.88], "N36": [1.82, 5.92, 4.6], "N39": [6.42, 5.46, 1.17], "N40": [5.44, 7.9, 2.0], "N42": [8.46, 3.82, 1.65], "N43": [3.17, 8.0, 5.93], "N45": [6.36, 7.45, 10.18], "N46": [8.87, 6.66, 2.24], "N49": [4.8, 0.55, 3.7], "N51": [7.37, 1.53, 3.22], "N55": [5.98, 4.92, 8.99], "N59": [4.99, 3.22, 3.28], "N60": [3.97, 6.24, 2.93], "Si65": [6.02, 5.51, 7.38], "Si74": [6.85, 5.79, 10.18], "Si76": [2.37, 5.48, 3.02], "Si79": [7.71, 5.29, 2.32], "Si80": [7.71, 0.06, 2.38], "Si86": [4.44, 7.91, 3.4], "Si88": [4.99, 6.31, 1.53], "Si102": [8.72, 2.37, 2.52], "Si103": [2.17, 7.77, 7.3], "Si105": [10.12, 6.38, 3.4], "Si106": [1.94, 7.66, 4.72], "Si107": [6.46, 8.71, 0.92], "Au112": [4.8, 5.3, 4.58]}}]}